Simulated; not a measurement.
{"material": "amorphous Ge₃₅Sb₃₁Se₂₅S₉", "nominal_atomic_percent": {"Ge": 35.0, "S": 9.0, "Sb": 31.0, "Se": 25.0}, "how_its_cells_were_made": "A learned potential (a NEP) cooled 6 melts of about 100 atoms (starting temperature 1200 K) at 0.7 K/ps, under 0.3 GPa, and another, PET-MAD, annealed them. VASP, in r²SCAN+rVV10 without spin, then relaxed each glass's atoms and volume at 0 K. The melts were cooled under a load, which was chosen to bring six trial glasses near their measured densities. So fast a quench leaves more disorder than a real glass has, and the composition may really crystallise or unmix.", "cell": "Number 2 of 6. One cell's values scatter about the glass's.", "atoms_in_the_cell": {"Ge": 36, "S": 9, "Sb": 32, "Se": 26}, "structure": {"method": "A learned potential's quench, last relaxed in r²SCAN+rVV10 by our DFT code.", "cubic_cell_side_angstrom": 14.285, "positions_angstrom": {"Ge": [[2.22, 2.96, 11.2], [3.19, 1.6, 13.08], [13.77, 2.38, 12.58], [12.16, 4.06, 11.38], [10.85, 5.3, 1.57], [10.05, 7.33, 0.17], [8.02, 2.68, 9.89], [6.94, 10.11, 4.94], [8.78, 2.78, 13.58], [2.24, 10.71, 3.22], [11.32, 5.84, 3.97], [7.45, 13.21, 6.34], [11.8, 10.3, 9.93], [8.09, 4.94, 11.05], [11.46, 4.99, 9.11], [7.11, 5.68, 3.9], [12.43, 13.84, 2.94], [13.57, 12.8, 13.21], [8.16, 10.18, 9.34], [10.29, 0.75, 14.05], [9.02, 3.33, 6.37], [10.58, 13.27, 1.49], [10.93, 7.37, 11.93], [2.98, 0.63, 4.38], [14.06, 12.67, 8.47], [13.81, 5.69, 0.51], [9.87, 11.81, 12.28], [2.98, 0.03, 8.12], [4.97, 12.48, 9.4], [1.04, 1.74, 7.14], [10.92, 2.96, 7.86], [3.23, 9.52, 0.17], [6.59, 6.97, 1.79], [9.18, 5.55, 5.19], [6.92, 8.13, 6.4], [7.7, 2.24, 2.84]], "S": [[12.29, 9.29, 11.83], [0.56, 1.3, 10.6], [1.57, 4.66, 0.17], [11.15, 12.37, 10.49], [7.79, 6.91, 14.16], [10.04, 4.36, 12.4], [1.76, 12.38, 7.08], [5.64, 6.58, 5.39], [9.08, 7.57, 6.13]], "Sb": [[5.98, 9.49, 2.54], [5.64, 2.73, 13.35], [5.14, 4.76, 9.3], [1.75, 6.96, 10.03], [3.07, 13.22, 13.2], [4.15, 10.15, 8.26], [11.95, 2.01, 3.85], [5.44, 12.06, 12.07], [2.53, 9.75, 10.62], [14.23, 10.46, 1.79], [3.24, 4.76, 7.03], [6.22, 1.01, 11.1], [1.08, 13.16, 11.05], [11.47, 11.18, 0.07], [7.8, 10.71, 0.83], [8.26, 12.85, 2.74], [9.26, 11.41, 5.0], [0.39, 13.38, 1.48], [3.86, 2.33, 2.51], [12.65, 1.43, 6.57], [1.47, 2.22, 0.74], [6.25, 8.33, 8.96], [4.09, 11.65, 1.52], [1.25, 12.75, 4.65], [11.63, 13.14, 7.14], [2.57, 7.43, 1.78], [10.03, 9.34, 1.96], [4.78, 9.23, 12.3], [5.96, 0.82, 1.19], [13.8, 7.1, 6.08], [9.31, 1.2, 4.72], [12.56, 11.9, 4.79]], "Se": [[9.26, 5.92, 9.16], [2.76, 7.21, 7.64], [7.45, 12.49, 8.84], [3.02, 8.63, 4.11], [13.15, 6.1, 12.3], [6.19, 3.51, 4.25], [1.27, 2.28, 4.77], [0.95, 9.92, 13.74], [12.72, 6.91, 8.46], [3.84, 5.9, 11.23], [4.4, 0.8, 6.28], [4.21, 2.26, 9.72], [5.48, 11.89, 5.47], [12.17, 0.51, 12.52], [12.41, 3.65, 0.82], [4.57, 5.86, 1.19], [7.09, 2.73, 7.63], [1.04, 3.96, 8.14], [13.17, 4.77, 5.07], [12.04, 8.09, 4.38], [8.41, 9.99, 11.72], [13.79, 10.26, 8.63], [10.15, 1.56, 9.64], [10.24, 9.53, 8.34], [8.62, 13.82, 12.7], [8.7, 4.04, 1.49]]}}, "density": {"method": "The volume that VASP's r²SCAN+rVV10 gave after the learned potential's quench.", "known_error": "It was about 4% under the measured density in 32 chalcogenide glasses and films.", "g_per_cm3": 5.04}, "thermal_conductivity": {"method": "Calculated by the harmonic theory of Allen and Feldman, in r²SCAN+rVV10 without spin, by our plane-wave PAW DFT code. That relaxed the cell's atoms again at its volume, to 0.003 eV/Å, and found its force constants by perturbation theory, at 300 eV and Γ. They were interpolated to 4×4×4 wavevectors. The long-ranged forces of the Born charges are left out in this cell, and the levels there are smeared by 0.05 eV. A mode's diffusivity sums its couplings to the others by the heat flux, and we gave that sum's delta function a Gaussian's standard deviation of 0.41 meV, which is four spacings of the lower half of the modes. The modes have Bose–Einstein statistics, and the structure is frozen at every temperature. Anharmonicity, the long free paths of sound waves, any electrons' heat and a film's interfaces are left out.", "known_error": "It usually reads low, and it failed its check on changes. For about 35 chalcogenide glasses and films at room temperature, it gave a median of about 0.75 of the measured value, and 0.6 to 1.15 for eight in ten. Most bulk selenides read about 0.7, as did Ge₂Sb₂Te₅, the best-measured film, while one laboratory's films and two Te-rich glasses mostly read high. It followed the changes among bulk Ge–Ga–Se glasses, but among like tellurides it did worse than assuming none. Other temperatures are unchecked, and many such glasses soften or crystallise below 600 K.", "at_300_k_w_per_m_k": 0.164, "along_x_y_and_z_at_300_k_w_per_m_k": [0.168, 0.145, 0.179], "by_temperature_w_per_m_k": {"100 K": 0.149, "150 K": 0.158, "200 K": 0.161, "250 K": 0.163, "300 K": 0.164, "400 K": 0.165, "500 K": 0.165, "600 K": 0.166}, "notes_on_the_results": {"cautions": ["Its response to a field was very uneven, or off by over 10% by the program's estimate, so it was run again without the field."]}}, "run_times": ["r²SCAN+rVV10 relaxation, perturbation theory with a field and Allen–Feldman sums in our DFT code (103 atoms): 905 s on 16 vCPUs (AMD EPYC).", "r²SCAN+rVV10 relaxation, perturbation theory and Allen–Feldman sums in our DFT code (103 atoms): 995 s on 16 vCPUs (AMD EPYC)."]}